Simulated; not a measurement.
{"formula": "Mg2CdZn2Te5", "space_group": "I-4m2", "property": "infrared spectrum", "method": {"name": "r²SCAN+rVV10, from the harmonic vibrations at Γ and the Born charges, with the response to a field in r²SCAN", "program": "dft", "known_error": "In our tests of r²SCAN on 200 measured infrared and Raman lines of 41 crystals, half of the frequencies were within 1.6% and nine in ten within 7%, soft ones worst, but no intensity was compared with a measurement."}, "notes": ["By symmetry, the optical modes are 4A1, seen in Raman spectra alone; and 5B2 + 9E, seen in both Raman and infrared spectra.", "Only a few kinds of bond are examined in naming a mode's motion, so it may also stretch others.", "The lines are at their harmonic, transverse frequencies. Stability away from Γ wasn't calculated. Intensities are areas, averaged over directions and for a mole of the formula as it's written. A relative one has the largest as 100, and is null where symmetry forbids the line. Brackets give the direction of the field that is absorbed. Only the main shares of the kinetic energy are given.", "The values leave out spin–orbit coupling.", "The remaining notes are on the crystal's structure and ground state.", "The gap in r²SCAN+rVV10 is typically 20 to 30% too narrow, by our tests.", "With spin–orbit coupling a gap in r²SCAN+rVV10 is usually too narrow, so it needn't be nearer the real one than the gap without."], "structure": {"cell": {"a": 4.446, "c": 31.845}, "sites": [["Mg", "4e", 0, 0, 0.1979], ["Cd", "2a", 0, 0, 0], ["Zn", "4e", 0, 0, 0.4005], ["Te", "2c", 0, 0.5, 0.25], ["Te", "4f", 0, 0.5, 0.0538], ["Te", "4f", 0, 0.5, 0.6456]], "relaxed_in": "r²SCAN+rVV10", "starting_structure": "a calculated one, made by putting other elements into a structure from the Materials Project or the Crystallography Open Database and relaxing it with the learned potential PET-OMat"}, "values": {"infrared_active_lines": 14, "strongest_line_cm-1": 245, "its_intensity_km_per_mol": 585, "total_intensity_km_per_mol": 1930, "highest_polar_longitudinal_frequency_cm-1": 302, "lines": [{"frequency_cm-1": 33, "symmetry": "E (⊥ c)", "relative_intensity": 0, "raman_active": true, "kinetic_energy": "Te 60%, Zn 20%, Cd 17%"}, {"frequency_cm-1": 40, "symmetry": "E (⊥ c)", "relative_intensity": 0, "raman_active": true, "kinetic_energy": "Te 69%, Cd 15%"}, {"frequency_cm-1": 46, "symmetry": "E (⊥ c)", "relative_intensity": 0, "raman_active": true, "kinetic_energy": "Te 57%, Zn 27%"}, {"frequency_cm-1": 55, "symmetry": "E (⊥ c)", "relative_intensity": 0, "raman_active": true, "kinetic_energy": "Te 75%"}, {"frequency_cm-1": 70, "symmetry": "A1", "relative_intensity": null, "raman_active": true, "kinetic_energy": "Te 73%, Zn 24%"}, {"frequency_cm-1": 72, "symmetry": "B2 (∥ c)", "relative_intensity": 0, "raman_active": true, "kinetic_energy": "Te 72%, Cd 20%"}, {"frequency_cm-1": 118, "symmetry": "B2 (∥ c)", "relative_intensity": 0, "raman_active": true, "kinetic_energy": "Te 79%"}, {"frequency_cm-1": 129, "symmetry": "A1", "relative_intensity": null, "raman_active": true, "kinetic_energy": "Te 96%"}, {"frequency_cm-1": 148, "symmetry": "E (⊥ c)", "relative_intensity": 27, "raman_active": true, "kinetic_energy": "Te 56%, Cd 43%"}, {"frequency_cm-1": 160, "symmetry": "B2 (∥ c)", "relative_intensity": 10, "raman_active": true, "kinetic_energy": "Cd 55%, Te 42%"}, {"frequency_cm-1": 162, "symmetry": "E (⊥ c)", "relative_intensity": 25, "raman_active": true, "kinetic_energy": "Zn 59%, Te 41%", "motion": "stretches Zn–Te"}, {"frequency_cm-1": 168, "symmetry": "E (⊥ c)", "relative_intensity": 40, "raman_active": true, "kinetic_energy": "Zn 60%, Te 40%", "motion": "stretches Zn–Te"}, {"frequency_cm-1": 175, "symmetry": "B2 (∥ c)", "relative_intensity": 38, "raman_active": true, "kinetic_energy": "Zn 73%, Te 26%", "motion": "stretches Zn–Te"}, {"frequency_cm-1": 187, "symmetry": "A1", "relative_intensity": null, "raman_active": true, "kinetic_energy": "Zn 73%, Te 26%", "motion": "stretches Zn–Te"}, {"frequency_cm-1": 239, "symmetry": "E (⊥ c)", "relative_intensity": 14, "raman_active": true, "kinetic_energy": "Mg 83%, Te 17%", "motion": "stretches Mg–Te"}, {"frequency_cm-1": 245, "symmetry": "E (⊥ c)", "relative_intensity": 100, "raman_active": true, "kinetic_energy": "Mg 83%, Te 17%", "motion": "stretches Mg–Te"}, {"frequency_cm-1": 280, "symmetry": "B2 (∥ c)", "relative_intensity": 76, "raman_active": true, "kinetic_energy": "Mg 86%", "motion": "stretches Mg–Te"}, {"frequency_cm-1": 300, "symmetry": "A1", "relative_intensity": null, "raman_active": true, "kinetic_energy": "Mg 95%", "motion": "stretches Mg–Te"}]}, "ground_state": {"method": "r²SCAN+rVV10", "program": "dft", "energy_above_hull_meV_per_atom": 15, "magnetic_order": "none"}, "notes_on_the_results": {"notes": ["The Born charges, as means over directions and each element's atoms, are 1.99 for Mg, 2.04 for Cd, 2.03 for Zn and −2.02 for Te."]}, "run_times": {"this_property": ["r²SCAN+rVV10 finite-difference Γ-point phonons with their ground state (10 atoms, 49 k-points): 2.9 min on 4 vCPUs (Intel Xeon 6975P-C).", "r²SCAN DFPT permittivity and Born charges with their ground state (10 atoms, 49 k-points, 200-point k-mesh for the density and further k-points of its own for the field's response): 44 s on 16 vCPUs (AMD EPYC).", "Together these used 23 vCPU-minutes."]}}